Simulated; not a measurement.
{"formula": "Cu2ZrSe3", "space_group": "C2/m", "property": "spin–orbit splittings at the band edges", "method": {"name": "r²SCAN with spin–orbit coupling", "program": "our DFT code", "known_error": "In our tests on 11 semiconductors with no atom heavier than tellurium, r²SCAN's split-off energies were typically 5% under the measured ones (in Carrier and Wei, arXiv:cond-mat/0403409), while its gaps are usually too narrow, and its spin splittings have had only one test against measurement (Sakano et al., arXiv:1205.3005)."}, "notes": ["The bands, and so the gap, were made self-consistent with spin–orbit coupling, with no atom moved.", "The crystal has an inversion, which with time reversal keeps every level twofold, so no band's spins are split.", "Coordinates of k are in the reciprocal axes of the conventional cell.", "The remaining notes are on the crystal's structure and ground state.", "r²SCAN puts Cu's and Ag's filled d levels too high, so such a compound's gap is typically 0.6 to 1.1 eV too narrow, and can close."], "structure": {"cell": {"a": 19.284, "b": 3.878, "c": 6.869, "beta": 97.23}, "sites": [["Cu", "4i", 0.0459, 0, 0.1596], ["Cu", "4i", 0.2899, 0, 0.5619], ["Zr", "4i", 0.3527, 0, 0.9558], ["Se", "4i", 0.0826, 0, 0.8311], ["Se", "4i", 0.2459, 0, 0.2188], ["Se", "4i", 0.4153, 0, 0.6468]], "relaxed_in": "r²SCAN", "starting_structure": "a calculated one, made by putting other elements into a structure from the Materials Project or the Crystallography Open Database and relaxing it with the learned potential PET-OMat"}, "values": {"r²SCAN_gap_without_the_coupling_eV": 0.55, "r²SCAN_gap_with_the_coupling_eV": 0.52, "valence_top_at": "Γ", "conduction_bottom_at": "zone-boundary point k = (0, 0, 0.5)", "valence_spin_splitting_meV": 0, "valence_spin_splitting_coefficient_α_eV_Å": 0, "conduction_spin_splitting_meV": 0, "conduction_spin_splitting_coefficient_α_eV_Å": 0}, "ground_state": {"method": "r²SCAN", "program": "our DFT code", "energy_above_hull_meV_per_atom": 0, "magnetic_order": "none"}, "repeats": [{"of": "a study of the band edges with spin–orbit coupling", "report": ["VASP calculated the crystal again in r²SCAN with spin–orbit coupling, self-consistently and with no atom moved. VASP's levels were taken at the k-points of our DFT code's edges. The bands without the coupling are our DFT code's.", "Band gap with the coupling: 0.52 eV, indirect, from Γ to the zone-boundary point k = (0, 0, 0.5). Here k is in the reciprocal axes of the conventional cell.", "Without the coupling, neither edge is a threefold level that lies clear of the other bands, so no split-off energy is given.", "The crystal has an inversion, which with time reversal keeps every level twofold, so no band's spins are split."]}], "notes_on_the_results": {"notes": ["Without the coupling, neither edge is a threefold level that lies clear of the other bands, so no split-off energy is given."]}, "run_times": {"this_property": ["Our DFT code, r²SCAN+SOC single point with band energies (12 atoms, 60 k-points, with a search for the band edges over many further k-points): 17 s on 16 vCPUs (AMD EPYC)."]}}